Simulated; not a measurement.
{"material": "amorphous Si₇₅Zr₁₇B₈ oxide", "nominal_atomic_percent": {"B": 2.7, "O": 66.22, "Si": 25.34, "Zr": 5.74}, "how_its_cells_were_made": "The learned potential PET-MAD-S 1.6 cooled 6 melts of about 99 atoms (starting temperature 4400 to 4500 K) at 120 K/ps, with its pressure corrected to DFT's, to 45% of their starting temperature, and then to 300 K in a few ps. VASP, in r²SCAN+rVV10 without spin, then relaxed each glass's atoms and volume at 0 K. Springs kept the hot anions from pairing. So fast a quench leaves more disorder than a real glass has, and the composition may really crystallise or unmix.", "cells": 6, "density": {"method": "The volume that VASP's r²SCAN+rVV10 gave after the learned potential's quench.", "known_error": "It was 4% from the measured density (root mean square) in 45 oxide glasses and dense films.", "caution": "Some of these results are doubtful; see the notes after them.", "g_per_cm3": 2.64, "notes_on_the_results": {"caution": ["In cell 3, 12% of the volume lies over 2.2 Å from any atom, where another cell of this glass has 2%. Such holes can put the density, the conductivity and the dielectric constants far under a dense film's."]}}, "thermal_conductivity": {"method": "Calculated by the harmonic theory of Allen and Feldman, in r²SCAN+rVV10 without spin, by our plane-wave PAW DFT code. That relaxed each cell's atoms again at its volume, to 0.003 eV/Å, and found its force constants by perturbation theory, at 500 eV and Γ. They were interpolated to 4×4×4 wavevectors, with the long-ranged forces of the Born charges. A mode's diffusivity sums its couplings to the others by the heat flux, and we gave that sum's delta function a Gaussian's standard deviation of 1.5 meV, which is four spacings of the lower half of the modes. The modes have Bose–Einstein statistics, and the structure is frozen at every temperature. Anharmonicity, the long free paths of sound waves, any electrons' heat and a film's interfaces are left out.", "known_error": "It usually reads low, and it failed its check on films. For about 55 bulk oxide glasses at room temperature, it gave a median 0.8 of the measured value, and 0.65 to 1.1 for eight in ten. About a quarter of those were measured as diffusivities, which we multiplied by our own heat capacities. For 19 oxide and nitride films the median was 0.8 too, but that range was 0.5 to 1.6, and it predicted the changes between one laboratory's films no better than assuming none. In–Zn and In–Ga–Zn oxides read 0.45 to 0.75, and no oxide of Hf or Zr could be checked. Other temperatures are nearly unchecked, and the cold values can be much lower still, as Si₃N₄'s was at 100 K.", "numerical_tests": "In tests on three to fourteen oxide cells each, other k-points, a higher cutoff or HSE06 moved the value at 300 K by under 2%. Twice the atoms moved Al₂O₃'s by 2%, and SiO₂'s by −1 ± 8%. VASP's force constants, with our own sum, agreed within 3% in two cells.", "cautions": ["Some of these results are doubtful; see the notes after them."], "at_300_k_w_per_m_k": 0.745, "its_standard_error_over_the_cells": 0.03, "by_cell_at_300_k_w_per_m_k": {"1": 0.674, "2": 0.748, "3": 0.661, "4": 0.777, "5": 0.844, "6": 0.766}, "thermal_diffusivity_at_300_k_mm2_per_s": 0.43, "by_temperature_w_per_m_k": {"100 K": 0.397, "150 K": 0.533, "200 K": 0.626, "250 K": 0.694, "300 K": 0.745, "400 K": 0.817, "500 K": 0.863, "600 K": 0.893}, "notes_on_the_results": {"cautions": ["In cell 5, some interpolated modes away from Γ are imaginary, and are left out.", "Cell 5: It had an imaginary mode of 19.7 cm⁻¹ at Γ, and was pushed along that and relaxed again."]}}, "minimum_thermal_conductivity": {"method": "Cahill and Pohl's formula, for comparison, with the speeds of sound from Voigt's averages of VASP's r²SCAN+rVV10 elastic constants. For those a learned potential proposed how the ions follow a strain.", "known_error": "For about 75 oxides and nitrides, the value at 300 K was a median 1.0 times the measured one, and 0.7 to 1.6 for eight in ten. Such cells' Young's moduli average about a fifth under the measured ones, so the speeds are probably a tenth low.", "longitudinal_and_transverse_speeds_km_per_s": [5.26, 3.11], "at_300_k_w_per_m_k": 0.95, "at_high_temperature_w_per_m_k": 1.1}, "thermodynamics": {"method": "Our harmonic sums over the same r²SCAN+rVV10 modes of our DFT code, at constant volume.", "known_error": "They weren't checked against measurements. They leave out anharmonicity, expansion, the glass transition and the configurational entropy.", "heat_capacity_j_per_g_k": {"100 K": 0.246, "150 K": 0.378, "200 K": 0.488, "250 K": 0.58, "300 K": 0.656, "400 K": 0.772, "500 K": 0.851, "600 K": 0.905}, "vibrational_entropy_at_300_k_j_per_k_and_mole_of_atoms": 15.1, "zero_point_energy_mev_per_atom": 100.0}, "vibrations": {"method": "Our sums over the same harmonic r²SCAN+rVV10 modes and Allen–Feldman diffusivities of our DFT code, with the cells pooled. A participation ratio is 1 where all atoms share a mode's energy equally.", "known_error": "They weren't checked against measurements. In four cells of various glasses, VASP's wavenumbers agreed within about 5 cm⁻¹ (root mean square). So small a cell describes the lowest band poorly, and overstates a localised mode's participation ratio.", "columns": ["per cent of the modes", "their mean diffusivity in mm²/s", "per cent of the conductivity at 300 K", "their mean participation ratio at Γ", "per cent of the infrared intensity at Γ, by the Born charges of every cell"], "by_wavenumber_per_cm": {"0 to 100": [7.0, 0.818, 21.3, 0.41, 0.1], "100 to 200": [12.5, 0.648, 29.5, 0.44, 0.7], "200 to 300": [12.5, 0.443, 18.8, 0.43, 2.2], "300 to 400": [12.8, 0.331, 12.8, 0.44, 5.1], "400 to 500": [10.8, 0.279, 7.9, 0.42, 9.4], "500 to 600": [6.9, 0.188, 2.9, 0.29, 4.0], "600 to 700": [5.6, 0.201, 2.0, 0.24, 4.8], "700 to 800": [5.6, 0.208, 1.7, 0.25, 4.8], "800 to 900": [5.4, 0.134, 0.8, 0.18, 6.9], "900 to 1000": [5.0, 0.122, 0.5, 0.12, 17.1], "1000 to 1100": [7.3, 0.206, 0.9, 0.19, 25.8], "1100 to 1200": [5.5, 0.257, 0.7, 0.16, 10.4], "1200 to 1300": [1.8, 0.148, 0.1, 0.07, 2.8], "1300 to 1400": [0.9, 0.124, 0.0, 0.04, 4.0], "1400 to 1500": [0.4, 0.089, 0.0, 0.03, 1.6], "1500 to 1600": [0.1, 0.05, 0.0, 0.02, 0.4]}}, "dielectric_response": {"method": "Perturbation theory in r²SCAN+rVV10 by our DFT code, on a shifted 2×2×2 mesh, with the ions' part from the harmonic modes at Γ. One soft mode can dominate that part in a cell, so these are medians over every cell.", "known_error": "These weren't themselves checked against measurements. In 356 oxide cells both constants were a median 2% above those of a method in VASP, whose static constant erred by about 25% against measured oxides. That one was 1.6 to 1.8 times too high for five of nine films with much La or Zr, and only 0.4 to 0.6 of the four highest measured constants, those of Nb₂O₅, SrTa₂O₆, LaLuO₃ and a bismuth borate.", "electronic_dielectric_constant": 2.42, "static_dielectric_constant": 5.01, "mean_born_charges_e": {"B": 2.32, "O": -1.74, "Si": 3.33, "Zr": 4.23}}, "run_times": ["r²SCAN+rVV10 relaxation, perturbation theory with a field and Allen–Feldman sums in our DFT code, 6 runs (98 to 100 atoms): 437 to 886 s each on 16 vCPUs (AMD EPYC)."]}